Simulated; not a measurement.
{"formula": "Ag2SiS3", "space_group": "C2/c", "property": "refractive index and optical absorption", "method": {"name": "r²SCAN by independent particles, moved to HSE06's gap, without excitons, local fields, phonons or spin–orbit coupling", "program": "dft", "known_error": "In our tests on 54 crystals with direct gaps over 1.2 eV, it missed the refractive index measured below the gap by 3% on average, while Abbe numbers were about a quarter too high, and absorption near the edge was often only half the measured."}, "notes": ["The onsets share the error of HSE06's gap. In our tests on 80 compounds of Cu or Ag, HSE06 missed the measured gap by 0.35 eV on average, and was usually too narrow.", "The remaining notes are on the crystal's structure and ground state.", "r²SCAN puts Cu's and Ag's filled d levels too high, so such a compound's gap is typically 0.6 to 1.1 eV too narrow, and can close."], "caution": "Some of these results are doubtful; see the notes after them.", "values": {"refractive_index_at_long_wavelengths": 2.5, "electronic_permittivity": 6.23, "refractive_index_at_589_nm": 2.71, "refractive_index_at_589_nm_by_polarisation": {"along b": 2.51, "at 37° from c": 2.66, "at 32° from a": 2.93}, "birefringence_at_long_wavelengths": 0.269, "birefringence_at_589_nm": 0.417, "abbe_number": null, "onset_of_direct_absorption_at_1_per_μm_eV": 2.21, "onset_above_band_gap_eV": 0.16, "onset_of_direct_absorption_at_10_per_μm_eV": 3.53, "direct_absorption_at_589_nm_per_μm": 0.43, "efficiency_of_an_ideal_solar_cell_0.5_μm_thick_by_direct_absorption_percent": 15.8}, "structure": {"cell": {"a": 11.406, "b": 7.126, "c": 6.339, "beta": 95.14}, "sites": [["Ag", "8f", 0.1649, 0.0137, 0.0044], ["Si", "4e", 0, 0.4207, 0.25], ["S", "4e", 0, 0.118, 0.25], ["S", "8f", 0.1236, 0.431, 0.9654]], "relaxed_in": "r²SCAN", "starting_structure": "a calculated one from the Alexandria database"}, "ground_state": {"method": "r²SCAN", "program": "dft", "energy_above_hull_meV_per_atom": 108, "magnetic_order": "none"}, "notes_on_the_results": {"notes": ["Every transition is moved up by 0.63 eV, which makes the least direct gap 2.08 eV, as in HSE06. The band gap in HSE06 is 2.05 eV, and without phonons nothing is absorbed between the two.", "The transition across r²SCAN's least direct gap, at Γ, is allowed: its Kane energy 2|p|²/m is 1.79 eV, as a mean over polarisations.", "Some polarisation reaches 1 per μm at 2.10 eV, and at 2.86 eV all of them do, a spread of 0.76 eV. The first polarisation lies at 32° from c and the last at 26° from a, 79° apart.", "Up to 9 eV, the mean ε₂, smoothed by 0.1 eV, has peaks of 8.3 at 5.2 eV and 9.4 at 6.6 eV.", "Light of 589 nm lies above the direct gap, so the index there is the real part of a complex one, which we haven't tested and which can change fast with the wavelength. The mean index rises by 0.1265 from 656 to 486 nm, for an Abbe number of 13.5, which doesn't count, since the crystal absorbs at or near those wavelengths.", "Sunlight (AM1.5G) offers 13.4 mA/cm² above the band gap of 2.05 eV, of which a film 500 nm thick on a mirror, with no reflection at its front, absorbs 9.8. With only the radiative loss of a perfect absorber with that gap, a film's efficiency would be 15.8%.", "The remaining notes are on the crystal's structure and ground state.", "Another structure of this formula, one from the Materials Project in space group P2_1/c, lies 105 meV per atom below the crystal."]}, "run_times": {"this_property": ["HSE06 single point with band energies (12 atoms, 75 k-points, bands at 2 k-points): 25 s on 16 vCPUs (AMD EPYC).", "r²SCAN single point with independent-particle optics (12 atoms, 72 k-points, 36-point k-mesh for the optics, 109 bands, k·p interpolation between the k-points): 62 s on 4 vCPUs (AMD EPYC).", "r²SCAN single point with independent-particle optics (12 atoms, 72 k-points, 1 k-point for the optics, 18 empty bands): 17 s on 4 vCPUs (AMD EPYC).", "Together these used 12 vCPU-minutes."]}}